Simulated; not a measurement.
{"formula": "CsNaReH9", "space_group": "Pnma", "property": "refractive index and optical absorption", "method": {"name": "r²SCAN by independent particles, moved to HSE06's gap, without excitons, local fields, phonons or spin–orbit coupling", "program": "dft", "known_error": "In our tests on 54 crystals with direct gaps over 1.2 eV, it missed the refractive index measured below the gap by 3% on average, while Abbe numbers were about a quarter too high, and absorption near the edge was often only half the measured."}, "notes": ["If p, d or f levels of Re form a band edge, spin–orbit coupling mixes them, which can brighten a weak or forbidden transition, though not one that parity forbids, and can shrink the spread between polarisations.", "The onsets share the error of HSE06's gap. In our tests on 19 crystals other than halides to which it gave over 6 eV, HSE06 missed the measured gap, mostly an edge of absorption, by 0.65 eV on average, and was usually too narrow.", "The remaining notes are on the crystal's structure and ground state.", "The gap in r²SCAN is typically 20 to 30% too narrow, by our tests.", "With spin–orbit coupling a gap in r²SCAN is usually too narrow, so it needn't be nearer the real one than the gap without."], "caution": "Some of these results are doubtful; see the notes after them.", "structure": {"cell": {"a": 9.882, "b": 5.804, "c": 9.981}, "sites": [["Cs", "4c", 0.0074, 0.25, 0.1691], ["Na", "4c", 0.1337, 0.25, 0.5769], ["Re", "4c", 0.2926, 0.25, 0.8844], ["H", "4c", 0.1251, 0.25, 0.8606], ["H", "4c", 0.3454, 0.25, 0.0439], ["H", "4c", 0.3987, 0.25, 0.755], ["H", "8d", 0.0856, 0.5466, 0.4047], ["H", "8d", 0.217, 0.0366, 0.9732], ["H", "8d", 0.2498, 0.0457, 0.7705]], "relaxed_in": "r²SCAN", "starting_structure": "a guess, made by putting other elements into another crystal's structure, and relaxing or resizing it with learned potentials"}, "values": {"refractive_index_at_long_wavelengths": 1.76, "electronic_permittivity": 3.11, "refractive_index_at_589_nm": 1.79, "refractive_index_at_589_nm_by_polarisation": {"along a": 1.8, "along b": 1.79, "along c": 1.79}, "birefringence_at_long_wavelengths": 0.008, "birefringence_at_589_nm": 0.009, "abbe_number": 40, "onset_of_direct_absorption_at_1_per_μm_eV": 6.42, "onset_above_band_gap_eV": 0.17, "onset_of_direct_absorption_at_10_per_μm_eV": 6.77, "direct_absorption_at_589_nm_per_μm": 0, "efficiency_of_an_ideal_solar_cell_0.5_μm_thick_by_direct_absorption_percent": 0.0}, "ground_state": {"method": "r²SCAN", "program": "dft", "energy_above_hull_meV_per_atom": 0, "magnetic_order": "none"}, "notes_on_the_results": {"notes": ["Every transition is moved up by 0.75 eV, which makes the least direct gap 6.25 eV, as in HSE06. That is also its band gap.", "The transition across r²SCAN's least direct gap, at Γ, is weak: its Kane energy 2|p|²/m is 0.26 eV, as a mean over polarisations (0.00 along a, 0.00 along b and 0.78 along c). The first transition at that point whose mean Kane energy is 1 eV or more lies 0.38 eV higher.", "Some polarisation reaches 1 per μm at 6.27 eV, and at 6.44 eV all of them do, a spread of 0.17 eV. By axis, it is first reached at 6.44 eV along a, 6.44 eV along b and 6.27 eV along c.", "Up to 13 eV, the mean ε₂, smoothed by 0.1 eV, has peaks of 6.8 at 8.6 eV and 3.0 at 12.8 eV.", "Spin–orbit coupling, which is left out, narrows the least direct gap by 0.17 eV, and may move the onsets by as much."]}, "run_times": {"this_property": ["HSE06 single point with band energies (48 atoms, 8 k-points, bands at 4 k-points): 32 s on 16 vCPUs (Intel Xeon).", "r²SCAN single point with independent-particle optics (48 atoms, 45 k-points, 242 bands, k·p interpolation between the k-points): 41 s on 16 vCPUs (Intel Xeon).", "r²SCAN single point with independent-particle optics (48 atoms, 45 k-points, 1 k-point for the optics, 111 empty bands): 27 s on 16 vCPUs (Intel Xeon).", "Together these used 27 vCPU-minutes."]}}